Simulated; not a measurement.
{"formula": "Sc6FeP2", "space_group": "Pmc2_1", "property": "magnetic ground state among collinear orders", "method": {"name": "r²SCAN", "program": "dft", "known_error": "On metals of V to Ni other than oxides and halides in our tests, it told rightly whether a magnet has a net moment or is an antiferromagnet in 82 of 96, made strong magnets' net moments 14% too large on average, and gave moments to 13 of 22 that have no magnetic order. Its competing phases and elements may have used any of our builds. Put on one zero, their energies agreed within 0.13 meV per atom in nine of ten, but about one magnetic run in fifty ended in another state."}, "notes": ["The moments are spins alone, and a site's is that within a sphere whose radius is about 0.4 of its atom's shortest bond.", "A label such as Sc3 counts that element's sites, in the structure's order.", "The polarisation is averaged over about 0.1 eV.", "Moments that are too large can reverse the polarisation's sign, as they do in iron.", "r²SCAN puts the magnetic metals Cr, Fe and Co too low in energy beside many of their compounds, so one that has been made can seem unstable, most of all where that element is among its competing phases.", "In our tests r²SCAN made most magnetic metals' net moments too large, a few by over half. A weak moment can be several times too large, and even a large one may not be real."], "caution": "Some of these results are doubtful; see the notes after them.", "structure": {"cell": {"a": 3.865, "b": 12.363, "c": 7.185}, "sites": [["Sc", "2a", 0, 0.0407, 0], ["Sc", "2a", 0, 0.2503, 0.37], ["Sc", "2a", 0, 0.4557, 0.9904], ["Sc", "2b", 0.5, 0.1281, 0.6673], ["Sc", "2b", 0.5, 0.2473, 0.0368], ["Sc", "2b", 0.5, 0.3739, 0.6578], ["Fe", "2a", 0, 0.2593, 0.7962], ["P", "2b", 0.5, 0.0824, 0.2919], ["P", "2b", 0.5, 0.4165, 0.2839]], "relaxed_in": "r²SCAN", "starting_structure": "a calculated one from the Alexandria database"}, "values": {"magnetic_order": "ferrimagnetic", "kind_of_order_is_decided_in_this_method": true, "net_moment_μB_per_formula_unit": 2.41, "magnetisation_T": 0.16, "site_moments_μB": {"Sc3": 0.3, "Sc1": 0.5, "Sc2": 0.47, "Sc6": 0.36, "Sc4": 0.42, "Sc5": 0.37, "Fe": -2.12}, "spin_polarisation_at_fermi_level_percent": 35, "list_of_orders_from_another_structure_or_filling": [{"order": "parallel spins on Fe", "energy_meV_per_magnetic_atom": 0}, {"order": "spins opposed in none of the Fe–Fe pairs at 3.88 Å and 1/3 at 7.14 Å", "energy_meV_per_magnetic_atom": 30}, {"order": "spins opposed in none of the Fe–Fe pairs at 3.88 Å and 2/3 at 7.14 Å", "energy_meV_per_magnetic_atom": 63}, {"order": "spins opposed in all of the Fe–Fe pairs at 3.88 Å and none at 7.14 Å", "energy_meV_per_magnetic_atom": 86}]}, "ground_state": {"method": "r²SCAN", "program": "dft", "energy_above_hull_meV_per_atom": 57}, "notes_on_the_results": {"notes": ["By their coarse meshes of k-points, the list's energies can be several meV off.", "The runs in the list of orders had another structure, spin state or filling of the orbitals than the ground state, so their energies don't measure the coupling of its spins.", "The crystal's relaxation began in space group P-62m with 9 atoms in the primitive cell, and didn't keep that symmetry.", "The largest moments, on Fe, are outweighed by an opposed spin that is spread over the other atoms and between them.", "This is the lowest state found from 11 collinear starts. The list's distances and energies, per Fe, are from rougher runs with fewer k-points, on the structure to which parallel spins first relaxed. With the two compared states relaxed and with the full k-points, the best other state of short period whose large spins aren't parallel (spins opposed in none of the pairs at 3.88 Å and 2/3 at 7.14 Å) lies 44 meV per Fe higher. An order that turns over less often, as with two layers up and two down, or unevenly, as with one spin in four, lies closer to parallel spins, at +16.1 meV per Fe with the full k-points, but isn't counted as the best other state. The list leaves out further states, from +100 up.", "Parallel spins gain 21 meV per Fe by a distortion that changes the crystal's symmetry, to which an opposed order led, and the comparison allows for that."]}}